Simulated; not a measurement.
{"formula": "BaSrSi", "space_group": "Pnma", "property": "infrared spectrum", "method": {"name": "r²SCAN, from the harmonic vibrations at Γ and the Born charges", "program": "dft", "known_error": "In our tests of r²SCAN on 200 measured infrared and Raman lines of 41 crystals, half of the frequencies were within 1.6% and nine in ten within 7%, soft ones worst, but no intensity was compared with a measurement."}, "notes": ["By symmetry, the optical modes are 6Ag + 3B1g + 6B2g + 3B3g, seen in Raman spectra alone; 5B1u + 2B2u + 5B3u, seen in infrared spectra alone; and 3Au, seen in neither.", "Only a few kinds of bond are examined in naming a mode's motion, so it may also stretch others.", "The lines are at their harmonic, transverse frequencies. Stability away from Γ wasn't calculated. Intensities are areas, averaged over directions and for a mole of the formula as it's written. A relative one has the largest as 100, and is null where symmetry forbids the line. Brackets give the direction of the field that is absorbed. Only the main shares of the kinetic energy are given."], "caution": "Some of these results are doubtful; see the notes after them.", "values": {"infrared_active_lines": 12, "strongest_line_cm-1": 160, "its_intensity_km_per_mol": 573, "total_intensity_km_per_mol": 1864, "highest_polar_longitudinal_frequency_cm-1": 235, "lines": [{"frequency_cm-1": 42, "symmetry": "Au", "relative_intensity": null, "raman_active": false, "kinetic_energy": "Sr 56%, Ba 29%"}, {"frequency_cm-1": 48, "symmetry": "B1u (∥ c)", "relative_intensity": 2, "raman_active": false, "kinetic_energy": "Ba 67%, Sr 27%"}, {"frequency_cm-1": 53, "symmetry": "Ag", "relative_intensity": null, "raman_active": true, "kinetic_energy": "Ba 50%, Sr 45%"}, {"frequency_cm-1": 56, "symmetry": "B3u (∥ a)", "relative_intensity": 3, "raman_active": false, "kinetic_energy": "Sr 80%"}, {"frequency_cm-1": 61, "symmetry": "B1g", "relative_intensity": null, "raman_active": true, "kinetic_energy": "Ba 51%, Sr 45%"}, {"frequency_cm-1": 61, "symmetry": "Ag", "relative_intensity": null, "raman_active": true, "kinetic_energy": "Ba 68%, Sr 28%"}, {"frequency_cm-1": 65, "symmetry": "B2g", "relative_intensity": null, "raman_active": true, "kinetic_energy": "Ba 63%, Sr 36%"}, {"frequency_cm-1": 69, "symmetry": "B3g", "relative_intensity": null, "raman_active": true, "kinetic_energy": "Ba 62%, Sr 27%"}, {"frequency_cm-1": 76, "symmetry": "B2g", "relative_intensity": null, "raman_active": true, "kinetic_energy": "Ba 97%"}, {"frequency_cm-1": 77, "symmetry": "Au", "relative_intensity": null, "raman_active": false, "kinetic_energy": "Ba 62%, Sr 37%"}, {"frequency_cm-1": 82, "symmetry": "B3u (∥ a)", "relative_intensity": 4, "raman_active": false, "kinetic_energy": "Ba 64%, Sr 35%"}, {"frequency_cm-1": 86, "symmetry": "Ag", "relative_intensity": null, "raman_active": true, "kinetic_energy": "Sr 50%, Ba 49%"}, {"frequency_cm-1": 88, "symmetry": "B3g", "relative_intensity": null, "raman_active": true, "kinetic_energy": "Sr 71%, Ba 28%"}, {"frequency_cm-1": 93, "symmetry": "B2u (∥ b)", "relative_intensity": 12, "raman_active": false, "kinetic_energy": "Sr 65%, Ba 33%"}, {"frequency_cm-1": 100, "symmetry": "B1u (∥ c)", "relative_intensity": 3, "raman_active": false, "kinetic_energy": "Sr 56%, Ba 40%"}, {"frequency_cm-1": 102, "symmetry": "B1g", "relative_intensity": null, "raman_active": true, "kinetic_energy": "Sr 54%, Ba 39%"}, {"frequency_cm-1": 103, "symmetry": "B2g", "relative_intensity": null, "raman_active": true, "kinetic_energy": "Sr 91%"}, {"frequency_cm-1": 105, "symmetry": "B3u (∥ a)", "relative_intensity": 0, "raman_active": false, "kinetic_energy": "Ba 61%, Sr 37%"}, {"frequency_cm-1": 110, "symmetry": "Ag", "relative_intensity": null, "raman_active": true, "kinetic_energy": "Sr 74%, Ba 25%"}, {"frequency_cm-1": 114, "symmetry": "B2g", "relative_intensity": null, "raman_active": true, "kinetic_energy": "Sr 67%, Ba 32%"}, {"frequency_cm-1": 117, "symmetry": "B1u (∥ c)", "relative_intensity": 1, "raman_active": false, "kinetic_energy": "Sr 66%, Ba 27%"}, {"frequency_cm-1": 160, "symmetry": "B3u (∥ a)", "relative_intensity": 100, "raman_active": false, "kinetic_energy": "Si 84%", "motion": "stretches Ba–Si and Sr–Si"}, {"frequency_cm-1": 166, "symmetry": "B2u (∥ b)", "relative_intensity": 100, "raman_active": false, "kinetic_energy": "Si 86%", "motion": "stretches Ba–Si and Sr–Si"}, {"frequency_cm-1": 170, "symmetry": "B1u (∥ c)", "relative_intensity": 8, "raman_active": false, "kinetic_energy": "Si 85%", "motion": "stretches Sr–Si and Ba–Si"}, {"frequency_cm-1": 172, "symmetry": "Au", "relative_intensity": null, "raman_active": false, "kinetic_energy": "Si 84%", "motion": "stretches Ba–Si and Sr–Si"}, {"frequency_cm-1": 174, "symmetry": "Ag", "relative_intensity": null, "raman_active": true, "kinetic_energy": "Si 98%", "motion": "stretches Sr–Si and Ba–Si"}, {"frequency_cm-1": 176, "symmetry": "B1g", "relative_intensity": null, "raman_active": true, "kinetic_energy": "Si 89%", "motion": "stretches Ba–Si and Sr–Si"}, {"frequency_cm-1": 179, "symmetry": "B3g", "relative_intensity": null, "raman_active": true, "kinetic_energy": "Si 89%", "motion": "stretches Ba–Si and Sr–Si"}, {"frequency_cm-1": 193, "symmetry": "B1u (∥ c)", "relative_intensity": 91, "raman_active": false, "kinetic_energy": "Si 89%", "motion": "stretches Ba–Si"}, {"frequency_cm-1": 195, "symmetry": "B2g", "relative_intensity": null, "raman_active": true, "kinetic_energy": "Si 97%", "motion": "stretches Sr–Si and Ba–Si"}, {"frequency_cm-1": 200, "symmetry": "Ag", "relative_intensity": null, "raman_active": true, "kinetic_energy": "Si 91%", "motion": "stretches Ba–Si"}, {"frequency_cm-1": 222, "symmetry": "B2g", "relative_intensity": null, "raman_active": true, "kinetic_energy": "Si 97%", "motion": "stretches Ba–Si"}, {"frequency_cm-1": 225, "symmetry": "B3u (∥ a)", "relative_intensity": 0, "raman_active": false, "kinetic_energy": "Si 95%", "motion": "stretches Ba–Si"}]}, "structure": {"cell": {"a": 8.121, "b": 5.326, "c": 10.083}, "sites": [["Ba", "4c", 0.1496, 0.25, 0.0822], ["Sr", "4c", 0.0128, 0.25, 0.6653], ["Si", "4c", 0.2355, 0.25, 0.4001]], "relaxed_in": "r²SCAN", "starting_structure": "a calculated one from the Alexandria database"}, "ground_state": {"method": "r²SCAN", "program": "dft", "energy_above_hull_meV_per_atom": 62, "magnetic_order": "none"}, "notes_on_the_results": {"notes": ["The second strongest line, at 166 cm⁻¹, is 100% as strong as the strongest, so a small error could make them change places.", "The Born charges, as means over directions and each element's atoms, are 1.70 for Ba, 2.26 for Sr and −3.96 for Si.", "The remaining notes are on the crystal's structure and ground state.", "The crystal lies 62 meV per atom above another structure of this formula, one built by analogy with a form of BaCaSi, in space group Pnma too but with its atoms arranged differently.", "At its size, the gap in r²SCAN is typically 20 to 40% too narrow, by our tests, and can be under half the real one."]}, "run_times": {"this_property": ["r²SCAN DFPT Γ-point phonons, permittivity and Born charges with their ground state (12 atoms, 90 k-points, further k-points of its own for the field's response): 3.0 min on 16 vCPUs (Intel Xeon)."]}}